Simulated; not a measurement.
{"formula": "La2Ni3RuGa4", "space_group": "P-4m2", "property": "Bader charges", "method": {"name": "r²SCAN, with Bader's analysis of the density", "program": "our DFT code", "known_error": "In our tests on over 100 crystals, our DFT code's and VASP's mean charges of an element differed by 0.01 e in the median, and by about 0.3 e at most, in perchlorates, where our DFT code's match a calculation with all the electrons."}, "notes": ["Sites are numbered by element in the order of the structure's list, and are given only where an element's atoms differ by 0.05 e or more.", "A Bader charge is not an oxidation state: in a salt it's usually smaller, and in an alloy it also counts how the atoms share the space.", "Our own script averages the atoms' charges, and gives any maximum of the density on a bond between two like atoms of a non-metal or metalloid to those atoms.", "Electrons between the atoms, as in an electride, count as an atom's unless the density has a maximum there."], "structure": {"cell": {"a": 4.242, "c": 9.806}, "sites": [["La", "2g", 0, 0.5, 0.2436], ["Ni", "1a", 0, 0, 0], ["Ni", "2g", 0, 0.5, 0.6237], ["Ru", "1b", 0.5, 0.5, 0], ["Ga", "1c", 0.5, 0.5, 0.5], ["Ga", "1d", 0, 0, 0.5], ["Ga", "2g", 0, 0.5, 0.8729]], "relaxed_in": "r²SCAN", "starting_structure": "a calculated one from the Alexandria database"}, "values": {"mean_charges_e": {"La": 1.53, "Ni": -0.63, "Ru": -0.81, "Ga": -0.09}, "charges_of_unlike_sites_e": {"Ni1": -0.44, "Ni2": -0.72}, "mean_basin_volumes_Å3": {"La": 21.0, "Ni": 16.4, "Ru": 19.9, "Ga": 16.4}}, "ground_state": {"method": "r²SCAN", "program": "our DFT code", "energy_above_hull_meV_per_atom": 1, "magnetic_order": "none"}, "run_times": {"this_property": ["Our DFT code, r²SCAN single point with Bader charges (10 atoms, 486 k-points): 53 s on 4 vCPUs (AMD EPYC)."]}}